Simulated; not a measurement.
{"formula": "Cs5SiP3", "space_group": "Pnma", "property": "infrared spectrum", "method": {"name": "r²SCAN+rVV10, from the harmonic vibrations at Γ and the Born charges, with the response to a field in r²SCAN", "program": "dft", "known_error": "In our tests of r²SCAN on 200 measured infrared and Raman lines of 41 crystals, half of the frequencies were within 1.6% and nine in ten within 7%, soft ones worst, but no intensity was compared with a measurement."}, "notes": ["By symmetry, the optical modes are 18Ag + 9B1g + 18B2g + 9B3g, seen in Raman spectra alone; 17B1u + 8B2u + 17B3u, seen in infrared spectra alone; and 9Au, seen in neither.", "Only a few kinds of bond are examined in naming a mode's motion, so it may also stretch others.", "The lines are at their harmonic, transverse frequencies. Stability away from Γ wasn't calculated. Intensities are areas, averaged over directions and for a mole of the formula as it's written. A relative one has the largest as 100, and is null where symmetry forbids the line. Brackets give the direction of the field that is absorbed. Only the main shares of the kinetic energy are given."], "caution": "Some of these results are doubtful; see the notes after them.", "values": {"infrared_active_lines": 42, "strongest_line_cm-1": 494, "its_intensity_km_per_mol": 859, "total_intensity_km_per_mol": 2802, "highest_polar_longitudinal_frequency_cm-1": 527, "lines": [{"frequency_cm-1": 20, "symmetry": "Au", "relative_intensity": null, "raman_active": false, "kinetic_energy": "Cs 88%"}, {"frequency_cm-1": 21, "symmetry": "Ag", "relative_intensity": null, "raman_active": true, "kinetic_energy": "Cs 82%"}, {"frequency_cm-1": 25, "symmetry": "Ag", "relative_intensity": null, "raman_active": true, "kinetic_energy": "Cs 100%"}, {"frequency_cm-1": 27, "symmetry": "B3g", "relative_intensity": null, "raman_active": true, "kinetic_energy": "Cs 88%"}, {"frequency_cm-1": 28, "symmetry": "B1u (∥ c)", "relative_intensity": 0, "raman_active": false, "kinetic_energy": "Cs 86%"}, {"frequency_cm-1": 29, "symmetry": "B3u (∥ a)", "relative_intensity": 0, "raman_active": false, "kinetic_energy": "Cs 98%"}, {"frequency_cm-1": 31, "symmetry": "B2g", "relative_intensity": null, "raman_active": true, "kinetic_energy": "Cs 100%"}, {"frequency_cm-1": 32, "symmetry": "B1g", "relative_intensity": null, "raman_active": true, "kinetic_energy": "Cs 96%"}, {"frequency_cm-1": 32, "symmetry": "B1u (∥ c)", "relative_intensity": 0, "raman_active": false, "kinetic_energy": "Cs 96%"}, {"frequency_cm-1": 35, "symmetry": "Ag", "relative_intensity": null, "raman_active": true, "kinetic_energy": "Cs 93%"}, {"frequency_cm-1": 35, "symmetry": "B2u (∥ b)", "relative_intensity": 0, "raman_active": false, "kinetic_energy": "Cs 96%"}, {"frequency_cm-1": 36, "symmetry": "B3u (∥ a)", "relative_intensity": 0, "raman_active": false, "kinetic_energy": "Cs 97%"}, {"frequency_cm-1": 38, "symmetry": "B1g", "relative_intensity": null, "raman_active": true, "kinetic_energy": "Cs 91%"}, {"frequency_cm-1": 38, "symmetry": "B3g", "relative_intensity": null, "raman_active": true, "kinetic_energy": "Cs 98%"}, {"frequency_cm-1": 39, "symmetry": "Au", "relative_intensity": null, "raman_active": false, "kinetic_energy": "Cs 94%"}, {"frequency_cm-1": 41, "symmetry": "B2g", "relative_intensity": null, "raman_active": true, "kinetic_energy": "Cs 99%"}, {"frequency_cm-1": 43, "symmetry": "Au", "relative_intensity": null, "raman_active": false, "kinetic_energy": "Cs 96%"}, {"frequency_cm-1": 43, "symmetry": "B3u (∥ a)", "relative_intensity": 0, "raman_active": false, "kinetic_energy": "Cs 94%"}, {"frequency_cm-1": 44, "symmetry": "B2g", "relative_intensity": null, "raman_active": true, "kinetic_energy": "Cs 94%"}, {"frequency_cm-1": 46, "symmetry": "B1u (∥ c)", "relative_intensity": 0, "raman_active": false, "kinetic_energy": "Cs 99%"}, {"frequency_cm-1": 47, "symmetry": "B2u (∥ b)", "relative_intensity": 0, "raman_active": false, "kinetic_energy": "Cs 99%"}, {"frequency_cm-1": 48, "symmetry": "Ag", "relative_intensity": null, "raman_active": true, "kinetic_energy": "Cs 99%"}, {"frequency_cm-1": 50, "symmetry": "B3u (∥ a)", "relative_intensity": 0, "raman_active": false, "kinetic_energy": "Cs 98%"}, {"frequency_cm-1": 51, "symmetry": "B2g", "relative_intensity": null, "raman_active": true, "kinetic_energy": "Cs 99%"}, {"frequency_cm-1": 51, "symmetry": "Ag", "relative_intensity": null, "raman_active": true, "kinetic_energy": "Cs 96%"}, {"frequency_cm-1": 53, "symmetry": "B1u (∥ c)", "relative_intensity": 0, "raman_active": false, "kinetic_energy": "Cs 98%"}, {"frequency_cm-1": 57, "symmetry": "B2g", "relative_intensity": null, "raman_active": true, "kinetic_energy": "Cs 98%"}, {"frequency_cm-1": 59, "symmetry": "Ag", "relative_intensity": null, "raman_active": true, "kinetic_energy": "Cs 97%"}, {"frequency_cm-1": 59, "symmetry": "B3u (∥ a)", "relative_intensity": 0, "raman_active": false, "kinetic_energy": "Cs 98%"}, {"frequency_cm-1": 63, "symmetry": "B2g", "relative_intensity": null, "raman_active": true, "kinetic_energy": "Cs 94%"}, {"frequency_cm-1": 63, "symmetry": "B3u (∥ a)", "relative_intensity": 0, "raman_active": false, "kinetic_energy": "Cs 98%"}, {"frequency_cm-1": 63, "symmetry": "B1u (∥ c)", "relative_intensity": 3, "raman_active": false, "kinetic_energy": "Cs 90%"}, {"frequency_cm-1": 65, "symmetry": "B2g", "relative_intensity": null, "raman_active": true, "kinetic_energy": "Cs 97%"}, {"frequency_cm-1": 66, "symmetry": "B1u (∥ c)", "relative_intensity": 0, "raman_active": false, "kinetic_energy": "Cs 98%"}, {"frequency_cm-1": 67, "symmetry": "Ag", "relative_intensity": null, "raman_active": true, "kinetic_energy": "Cs 97%"}, {"frequency_cm-1": 67, "symmetry": "B1u (∥ c)", "relative_intensity": 0, "raman_active": false, "kinetic_energy": "Cs 98%"}, {"frequency_cm-1": 70, "symmetry": "B2g", "relative_intensity": null, "raman_active": true, "kinetic_energy": "Cs 98%"}, {"frequency_cm-1": 72, "symmetry": "B1g", "relative_intensity": null, "raman_active": true, "kinetic_energy": "Cs 78%, P 17%"}, {"frequency_cm-1": 72, "symmetry": "B3g", "relative_intensity": null, "raman_active": true, "kinetic_energy": "Cs 85%"}, {"frequency_cm-1": 72, "symmetry": "B3u (∥ a)", "relative_intensity": 0, "raman_active": false, "kinetic_energy": "Cs 98%"}, {"frequency_cm-1": 74, "symmetry": "B1u (∥ c)", "relative_intensity": 0, "raman_active": false, "kinetic_energy": "Cs 96%"}, {"frequency_cm-1": 75, "symmetry": "B2g", "relative_intensity": null, "raman_active": true, "kinetic_energy": "Cs 96%"}, {"frequency_cm-1": 76, "symmetry": "Au", "relative_intensity": null, "raman_active": false, "kinetic_energy": "Cs 86%"}, {"frequency_cm-1": 76, "symmetry": "Ag", "relative_intensity": null, "raman_active": true, "kinetic_energy": "Cs 99%"}, {"frequency_cm-1": 77, "symmetry": "Ag", "relative_intensity": null, "raman_active": true, "kinetic_energy": "Cs 93%"}, {"frequency_cm-1": 77, "symmetry": "B2u (∥ b)", "relative_intensity": 2, "raman_active": false, "kinetic_energy": "Cs 86%"}, {"frequency_cm-1": 79, "symmetry": "B1u (∥ c)", "relative_intensity": 0, "raman_active": false, "kinetic_energy": "Cs 88%"}, {"frequency_cm-1": 80, "symmetry": "B3u (∥ a)", "relative_intensity": 0, "raman_active": false, "kinetic_energy": "Cs 99%"}, {"frequency_cm-1": 81, "symmetry": "B1g", "relative_intensity": null, "raman_active": true, "kinetic_energy": "Cs 98%"}, {"frequency_cm-1": 82, "symmetry": "Ag", "relative_intensity": null, "raman_active": true, "kinetic_energy": "Cs 99%"}, {"frequency_cm-1": 84, "symmetry": "B3g", "relative_intensity": null, "raman_active": true, "kinetic_energy": "Cs 97%"}, {"frequency_cm-1": 84, "symmetry": "B3u (∥ a)", "relative_intensity": 0, "raman_active": false, "kinetic_energy": "Cs 97%"}, {"frequency_cm-1": 85, "symmetry": "B2g", "relative_intensity": null, "raman_active": true, "kinetic_energy": "Cs 93%"}, {"frequency_cm-1": 86, "symmetry": "B1g", "relative_intensity": null, "raman_active": true, "kinetic_energy": "Cs 89%"}, {"frequency_cm-1": 86, "symmetry": "Au", "relative_intensity": null, "raman_active": false, "kinetic_energy": "Cs 92%"}, {"frequency_cm-1": 86, "symmetry": "B2u (∥ b)", "relative_intensity": 2, "raman_active": false, "kinetic_energy": "Cs 93%"}, {"frequency_cm-1": 87, "symmetry": "B3g", "relative_intensity": null, "raman_active": true, "kinetic_energy": "Cs 89%"}, {"frequency_cm-1": 102, "symmetry": "B1u (∥ c)", "relative_intensity": 21, "raman_active": false, "kinetic_energy": "P 57%, Cs 32%"}, {"frequency_cm-1": 102, "symmetry": "Ag", "relative_intensity": null, "raman_active": true, "kinetic_energy": "P 62%, Cs 28%"}, {"frequency_cm-1": 104, "symmetry": "B3u (∥ a)", "relative_intensity": 24, "raman_active": false, "kinetic_energy": "P 69%, Si 16%", "motion": "shifts SiP₃ groups"}, {"frequency_cm-1": 109, "symmetry": "B2u (∥ b)", "relative_intensity": 7, "raman_active": false, "kinetic_energy": "P 85%", "motion": "turns SiP₃ groups"}, {"frequency_cm-1": 109, "symmetry": "B2g", "relative_intensity": null, "raman_active": true, "kinetic_energy": "P 67%, Si 17%, Cs 16%", "motion": "shifts SiP₃ groups"}, {"frequency_cm-1": 110, "symmetry": "Au", "relative_intensity": null, "raman_active": false, "kinetic_energy": "P 82%, Cs 15%", "motion": "turns SiP₃ groups"}, {"frequency_cm-1": 111, "symmetry": "Ag", "relative_intensity": null, "raman_active": true, "kinetic_energy": "P 70%, Si 27%", "motion": "shifts SiP₃ groups"}, {"frequency_cm-1": 113, "symmetry": "B1u (∥ c)", "relative_intensity": 2, "raman_active": false, "kinetic_energy": "P 62%, Si 21%, Cs 17%", "motion": "shifts SiP₃ groups"}, {"frequency_cm-1": 113, "symmetry": "B3g", "relative_intensity": null, "raman_active": true, "kinetic_energy": "P 88%", "motion": "turns SiP₃ groups"}, {"frequency_cm-1": 114, "symmetry": "B1g", "relative_intensity": null, "raman_active": true, "kinetic_energy": "P 83%", "motion": "turns SiP₃ groups"}, {"frequency_cm-1": 114, "symmetry": "B3u (∥ a)", "relative_intensity": 12, "raman_active": false, "kinetic_energy": "P 68%, Si 17%", "motion": "shifts SiP₃ groups"}, {"frequency_cm-1": 121, "symmetry": "B1g", "relative_intensity": null, "raman_active": true, "kinetic_energy": "P 81%, Cs 16%", "motion": "turns SiP₃ groups"}, {"frequency_cm-1": 121, "symmetry": "B3g", "relative_intensity": null, "raman_active": true, "kinetic_energy": "P 78%, Cs 17%"}, {"frequency_cm-1": 122, "symmetry": "B2g", "relative_intensity": null, "raman_active": true, "kinetic_energy": "P 67%, Si 29%", "motion": "shifts SiP₃ groups"}, {"frequency_cm-1": 123, "symmetry": "Au", "relative_intensity": null, "raman_active": false, "kinetic_energy": "P 84%", "motion": "turns SiP₃ groups"}, {"frequency_cm-1": 123, "symmetry": "B2u (∥ b)", "relative_intensity": 28, "raman_active": false, "kinetic_energy": "P 80%, Cs 15%"}, {"frequency_cm-1": 131, "symmetry": "Au", "relative_intensity": null, "raman_active": false, "kinetic_energy": "P 82%", "motion": "turns SiP₃ groups"}, {"frequency_cm-1": 131, "symmetry": "B2u (∥ b)", "relative_intensity": 11, "raman_active": false, "kinetic_energy": "P 85%", "motion": "turns SiP₃ groups"}, {"frequency_cm-1": 131, "symmetry": "B1g", "relative_intensity": null, "raman_active": true, "kinetic_energy": "P 81%, Cs 15%", "motion": "turns SiP₃ groups"}, {"frequency_cm-1": 132, "symmetry": "B3g", "relative_intensity": null, "raman_active": true, "kinetic_energy": "P 83%", "motion": "turns SiP₃ groups"}, {"frequency_cm-1": 133, "symmetry": "B2g", "relative_intensity": null, "raman_active": true, "kinetic_energy": "P 81%", "motion": "turns SiP₃ groups"}, {"frequency_cm-1": 133, "symmetry": "Ag", "relative_intensity": null, "raman_active": true, "kinetic_energy": "P 79%", "motion": "turns SiP₃ groups"}, {"frequency_cm-1": 134, "symmetry": "B1u (∥ c)", "relative_intensity": 10, "raman_active": false, "kinetic_energy": "P 80%", "motion": "turns SiP₃ groups"}, {"frequency_cm-1": 136, "symmetry": "B3u (∥ a)", "relative_intensity": 0, "raman_active": false, "kinetic_energy": "P 79%"}, {"frequency_cm-1": 198, "symmetry": "B3u (∥ a)", "relative_intensity": 2, "raman_active": false, "kinetic_energy": "P 87%", "motion": "bends SiP₃ groups"}, {"frequency_cm-1": 200, "symmetry": "B1u (∥ c)", "relative_intensity": 0, "raman_active": false, "kinetic_energy": "P 87%", "motion": "bends SiP₃ groups"}, {"frequency_cm-1": 204, "symmetry": "Ag", "relative_intensity": null, "raman_active": true, "kinetic_energy": "P 90%", "motion": "bends SiP₃ groups"}, {"frequency_cm-1": 205, "symmetry": "B2g", "relative_intensity": null, "raman_active": true, "kinetic_energy": "P 91%", "motion": "bends SiP₃ groups"}, {"frequency_cm-1": 214, "symmetry": "B3u (∥ a)", "relative_intensity": 0, "raman_active": false, "kinetic_energy": "P 92%", "motion": "bends SiP₃ groups"}, {"frequency_cm-1": 215, "symmetry": "B2g", "relative_intensity": null, "raman_active": true, "kinetic_energy": "P 91%", "motion": "bends SiP₃ groups"}, {"frequency_cm-1": 216, "symmetry": "Ag", "relative_intensity": null, "raman_active": true, "kinetic_energy": "P 89%", "motion": "bends SiP₃ groups"}, {"frequency_cm-1": 216, "symmetry": "B1u (∥ c)", "relative_intensity": 3, "raman_active": false, "kinetic_energy": "P 89%", "motion": "bends SiP₃ groups"}, {"frequency_cm-1": 268, "symmetry": "Au", "relative_intensity": null, "raman_active": false, "kinetic_energy": "Si 85%", "motion": "bends SiP₃ groups"}, {"frequency_cm-1": 268, "symmetry": "B2u (∥ b)", "relative_intensity": 0, "raman_active": false, "kinetic_energy": "Si 85%", "motion": "bends SiP₃ groups"}, {"frequency_cm-1": 269, "symmetry": "B1g", "relative_intensity": null, "raman_active": true, "kinetic_energy": "Si 85%", "motion": "bends SiP₃ groups"}, {"frequency_cm-1": 269, "symmetry": "B3g", "relative_intensity": null, "raman_active": true, "kinetic_energy": "Si 85%", "motion": "bends SiP₃ groups"}, {"frequency_cm-1": 365, "symmetry": "B1u (∥ c)", "relative_intensity": 0, "raman_active": false, "kinetic_energy": "P 99%", "motion": "stretches Si–P symmetrically"}, {"frequency_cm-1": 365, "symmetry": "Ag", "relative_intensity": null, "raman_active": true, "kinetic_energy": "P 100%", "motion": "stretches Si–P symmetrically"}, {"frequency_cm-1": 366, "symmetry": "B3u (∥ a)", "relative_intensity": 0, "raman_active": false, "kinetic_energy": "P 99%", "motion": "stretches Si–P symmetrically"}, {"frequency_cm-1": 366, "symmetry": "B2g", "relative_intensity": null, "raman_active": true, "kinetic_energy": "P 99%", "motion": "stretches Si–P symmetrically"}, {"frequency_cm-1": 494, "symmetry": "B3u (∥ a)", "relative_intensity": 100, "raman_active": false, "kinetic_energy": "Si 65%, P 35%", "motion": "stretches Si–P antisymmetrically"}, {"frequency_cm-1": 497, "symmetry": "Ag", "relative_intensity": null, "raman_active": true, "kinetic_energy": "Si 65%, P 35%", "motion": "stretches Si–P antisymmetrically"}, {"frequency_cm-1": 500, "symmetry": "B1u (∥ c)", "relative_intensity": 19, "raman_active": false, "kinetic_energy": "Si 63%, P 37%", "motion": "stretches Si–P antisymmetrically"}, {"frequency_cm-1": 503, "symmetry": "Ag", "relative_intensity": null, "raman_active": true, "kinetic_energy": "Si 63%, P 37%", "motion": "stretches Si–P antisymmetrically"}, {"frequency_cm-1": 506, "symmetry": "B2g", "relative_intensity": null, "raman_active": true, "kinetic_energy": "Si 64%, P 36%", "motion": "stretches Si–P antisymmetrically"}, {"frequency_cm-1": 507, "symmetry": "B1u (∥ c)", "relative_intensity": 75, "raman_active": false, "kinetic_energy": "Si 64%, P 36%", "motion": "stretches Si–P antisymmetrically"}, {"frequency_cm-1": 517, "symmetry": "B2g", "relative_intensity": null, "raman_active": true, "kinetic_energy": "Si 62%, P 38%", "motion": "stretches Si–P antisymmetrically"}, {"frequency_cm-1": 521, "symmetry": "B3u (∥ a)", "relative_intensity": 0, "raman_active": false, "kinetic_energy": "Si 62%, P 38%", "motion": "stretches Si–P antisymmetrically"}]}, "structure": {"cell": {"a": 14.034, "b": 5.961, "c": 15.394}, "sites": [["Cs", "4c", 0.0468, 0.25, 0.1543], ["Cs", "4c", 0.0625, 0.25, 0.4529], ["Cs", "4c", 0.1199, 0.25, 0.6884], ["Cs", "4c", 0.2762, 0.25, 0.2966], ["Cs", "4c", 0.3543, 0.25, 0.5513], ["Si", "4c", 0.2604, 0.25, 0.9367], ["P", "4c", 0.1062, 0.25, 0.9152], ["P", "4c", 0.3066, 0.25, 0.0723], ["P", "4c", 0.3634, 0.25, 0.8292]], "relaxed_in": "r²SCAN+rVV10", "starting_structure": "a measured one from the Crystallography Open Database"}, "ground_state": {"method": "r²SCAN+rVV10", "program": "dft", "energy_above_hull_meV_per_atom": 0, "magnetic_order": "none"}, "notes_on_the_results": {"notes": ["The Born charges, as means over directions and each element's atoms, are 1.22 for Cs, 1.55 for Si and −2.55 for P. A line's dipole needn't follow from the mean Born charges, since their principal values run from 0.64 to 1.53 for Cs, from −1.01 to 2.99 for Si and from −3.74 to −1.79 for P.", "The lowest vibration at Γ, at 20 cm⁻¹, is too near zero to tell whether the crystal would distort.", "The remaining notes are on the crystal's structure and ground state.", "At its size, the gap in r²SCAN+rVV10 is typically 20 to 40% too narrow, by our tests, and can be under half the real one."]}, "run_times": {"this_property": ["r²SCAN+rVV10 finite-difference Γ-point phonons with their ground state (36 atoms, 20 k-points): 18 min on 16 vCPUs (Intel Xeon).", "r²SCAN DFPT permittivity and Born charges with their ground state (36 atoms, 20 k-points, further k-points of its own for the field's response): 79 s on 16 vCPUs (Intel Xeon).", "Together these used 5.3 vCPU-hours."]}}